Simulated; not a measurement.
{"series": "Al in place of the oxide's cation, in a stack of monoclinic ZrO₂(010) between TiN(001) electrodes, by its depth", "what_changes": "its depth", "about": "These values are gathered from the members' own records, and the series may have further members that aren't given here. A pair of members is compared in the methods that have both. The methods disagree on it if two put it in opposite orders, each by more than any stated margin, and it's otherwise too close to tell if one is within that margin. Signs are counted likewise. A percentage is null where the mean size is within the margin. Agreement between methods doesn't show that they're right.", "quantities": [{"quantity": "the formation energy at the electrode's Fermi level, with atoms from their elements, in eV", "methods_and_checks": ["Plane-wave PAW DFT, with waves that fade out about a cutoff of 510 eV and end at 561, a shifted 2×2×1 k-mesh and 0.2 eV of Gaussian smearing, extrapolated to none. The meta-GGA r²SCAN relaxed all the atoms, and so did the screened hybrid HSE06 for a defect that was put over 3.5 Å into the oxide. The other values, with the meta-GGA LAK's and the GGA PBEsol's, are single points on r²SCAN's structures. Each functional's last run had a search for lower electronic states, and a free spin unless a note says otherwise. A hybrid gives the oxide the widest gap of these, and is the least suited to the metal. Against 10 measured barriers for electrons, in stacks with stoichiometric interfaces, HSE06 was 1.34 eV off on average (42% of their size), mostly too low. That failed our check, as it did no better between like cases than predicting no change. Against 8 measured barriers for electrons, in stacks with oxidised interfaces, HSE06 was 0.80 eV off on average (25% of their size), mostly too low. That failed our check, as it did no better between like cases than predicting no change. A defect's shift of the barrier had the measured sign in 9 of 9 cases in HSE06, as a median over sites, though 7 of those medians were under 0.1 eV. No formation energy or size of a shift was checked. The cell is neutral, so any charge on the defect comes from the electrodes, whose Fermi level sets it. Every value is for this cell's 9.2 × 10¹³ defects per cm², with no correction to a lone defect. Inside the oxide that density favours smaller charges, lowers a positive defect's levels and raises a negative one's. No value has vibrations or temperature. The electrode has drawn O outwards, so that the oxide's outer layers are rebuilt and have O vacancies of their own. This stack's scavenging energies on an inner site of N are for the electrode's middle plane. "], "members": [{"member": "2.4 Å from the electrode's outer plane at interface 1, where Zr132 had six O and one N", "note": "In PBEsol the oxide's inner atoms hold a little charge at the Fermi level, in the tails of the electrode's states or in states of their own.", "HSE06": 2.38, "LAK": 1.88, "r²SCAN": 2.17, "PBEsol": 2.38}, {"member": "10.7 Å from the electrode's outer plane at interface 2, in the monoclinic ZrO₂, where Zr207 had seven O", "note": "Its charge state is −1 in HSE06, LAK and r²SCAN. In r²SCAN the bonding also changed over 5 Å from the defect (Zr129–O140), which is particular to this model, and the bands' shifts include that dipole.", "HSE06": 1.59, "LAK": 1.34, "r²SCAN": 1.54}], "agreement": {"margin": 0.05, "all methods": {"on_each_member's_sign": {"agree": 2, "disagree": 0}, "on_each_pair's_order": {"agree": 1, "disagree": 0}}, "LAK against HSE06": {"on_each_member's_sign": {"agree": 2, "disagree": 0}, "on_each_pair's_order": {"agree": 1, "disagree": 0}, "mean_difference": -0.375, "mean_absolute_difference_as_percent_of_the_mean_size": 18.9, "mean_absolute_difference_in_changes_between_members_as_percent_of_their_mean_size": 31.6}, "r²SCAN against HSE06": {"on_each_member's_sign": {"agree": 2, "disagree": 0}, "on_each_pair's_order": {"agree": 1, "disagree": 0}, "mean_difference": -0.13, "mean_absolute_difference_as_percent_of_the_mean_size": 6.5, "mean_absolute_difference_in_changes_between_members_as_percent_of_their_mean_size": 20.3}}}]}